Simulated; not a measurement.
{"formula": "C26H28Cl2N4O2RuS2", "space_group": "C2", "property": "effective masses", "method": {"name": "r²SCAN+rVV10 without spin–orbit coupling or phonons, as the bare bands' conductivity masses, averaged over each edge's carriers at 300 K", "program": "The DFT code and BoltzTraP2 26.3.1"}, "notes": ["A carrier's mass is the harmonic mean over directions.", "The distance to the next band is the least at one k-point, among the states within 0.1 eV of the edge.", "A density-of-states mass gives the effective density of states at 300 K, and can lie under the conductivity mass where a band isn't parabolic.", "Coordinates of k are in the reciprocal axes of the conventional cell.", "The remaining notes are on the crystal's structure and ground state.", "In a crystal of molecules, the gap in r²SCAN+rVV10 was typically 35 to 45% narrower than by G₀W₀ in our tests."], "caution": "Some of these results are doubtful; see the notes after them.", "values": {"electron_mass_mₑ": 5.8, "electron_masses_by_direction_mₑ": {"at 3° from [10−1]": 3.4, "along b": 8.7, "at 23° from the normal to the ab plane": 9.5}, "electron_density_of_states_mass_mₑ": 5.4, "effective_density_of_conduction_states_at_300_K_per_cm3": 3.1e+20, "conduction_bottom_at": "zone-boundary point k = (1, 0, 0)", "distance_to_the_next_conduction_band_eV": 0.03, "hole_mass_mₑ": 12, "hole_masses_by_direction_mₑ": {"at 11° from a": 7.0, "along b": 14, "at 11° from the normal to the ab plane": 41}, "hole_density_of_states_mass_mₑ": 9.6, "effective_density_of_valence_states_at_300_K_per_cm3": 7.5e+20, "valence_top_at": "near k = (0.2, 0, −0.3)", "distance_to_the_next_valence_band_eV": 0.03}, "structure": {"cell": {"a": 15.641, "b": 10.202, "c": 8.16, "beta": 94.87}, "sites": [["N", "4c", 0.0313, 0, 0.1653], ["N", "4c", 0.1323, 0.1458, 0.9949], ["H", "4c", 0.0347, 0.7369, 0.1844], ["H", "4c", 0.0508, 0.1618, 0.4154], ["H", "4c", 0.061, 0.5993, 0.6617], ["H", "4c", 0.0692, 0.4895, 0.0399], ["H", "4c", 0.0896, 0.3232, 0.4671], ["H", "4c", 0.1049, 0.0804, 0.6945], ["H", "4c", 0.1013, 0.5046, 0.2558], ["H", "4c", 0.1374, 0.8879, 0.253], ["H", "4c", 0.1465, 0.2176, 0.3355], ["H", "4c", 0.1567, 0.3957, 0.1277], ["H", "4c", 0.1617, 0.6989, 0.029], ["H", "4c", 0.1825, 0.2916, 0.849], ["H", "4c", 0.2011, 0.9428, 0.5401], ["H", "4c", 0.194, 0.4966, 0.8305], ["Ru", "2a", 0, 0.1607, 0], ["C", "4c", 0.016, 0.7825, 0.7528], ["C", "4c", 0.0261, 0.919, 0.7591], ["C", "4c", 0.0696, 0.7048, 0.667], ["C", "4c", 0.0841, 0.2472, 0.3726], ["C", "4c", 0.0948, 0.9755, 0.6855], ["C", "4c", 0.095, 0.4386, 0.1504], ["C", "4c", 0.1136, 0.9698, 0.1769], ["C", "4c", 0.1346, 0.7646, 0.5887], ["C", "4c", 0.149, 0.8987, 0.5999], ["C", "4c", 0.1696, 0.0483, 0.0953], ["C", "4c", 0.1964, 0.212, 0.934], ["C", "4c", 0.2237, 0.661, 0.0037], ["C", "4c", 0.2403, 0.5569, 0.9013], ["O", "4c", 0.0535, 0.379, 0.7419], ["S", "4c", 0.0218, 0.3114, 0.1966], ["Cl", "4c", 0.1983, 0.6706, 0.4685]], "relaxed_in": "r²SCAN+rVV10", "starting_structure": "a measured one from the Crystallography Open Database"}, "ground_state": {"method": "r²SCAN+rVV10", "program": "dft", "energy_above_hull_meV_per_atom": 263, "magnetic_order": "none"}, "notes_on_the_results": {"notes": ["HSE06 puts the valence top at zone-boundary point k = (0, 0, 0.5), so the holes' masses may differ from these.", "The remaining notes are on the crystal's structure and ground state.", "Its volume ends 5% smaller than in the measured structure from which it began. The calculation leaves out thermal and zero-point expansion."], "on_the_method": {"known_error": "We have no test on crystals of molecules or on bands as narrow as its electrons' and holes', whose masses depend strongly on the functional, and whose real carriers often hop as small polarons."}}, "run_times": {"this_property": ["r²SCAN+rVV10 single point with band energies, 6 runs (65 atoms, 18 k-points): from 11 s (bands at 1 k-point) to 4.6 min (bands at 320 k-points) on 16 vCPUs, summing to 12 min.", "BoltzTraP2, band interpolation and Boltzmann transport (65 atoms, 6 bands, 329 irreducible k-points): 3 s on 4 vCPUs (AMD EPYC).", "Together these used 3.3 vCPU-hours."]}}